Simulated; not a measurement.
{"formula": "GaV2Te4", "space_group": "C2/m", "property": "relaxed structure and formation energy", "method": {"name": "r²SCAN+rVV10", "program": "dft"}, "notes": ["A learned potential took the relaxation's first steps, and DFT finished it. No distortion of lower symmetry was looked for, except any that an order of spins or orbitals brings, so the crystal may be unstable against one.", "The values with spin–orbit coupling rest on a further run, with no atom moved and the spins started along c. All the others leave it out.", "The hull is built from a list of measured and predicted phases of these elements, in the same method. Most of those were relaxed by a learned potential and then loosely by DFT, which in a few left the potential's cell as it was.", "In our tests the cohesive energies of 22 transition metals missed by 0.4 eV per atom on average, and a compound carries its elements' errors in proportion.", "The states at the Fermi level are averaged over about 0.1 eV.", "A label such as Te1 counts that element's sites, in the structure's order.", "The formation energy is relative to α-Ga, bcc V and trigonal Te.", "Our list of phases has no other structure of this formula, so none was compared.", "r²SCAN+rVV10 can give a metal moments that are too large, or that the real one lacks, and can choose the wrong order."], "structure": {"cell": {"a": 14.841, "b": 3.9, "c": 6.665, "beta": 111.38}, "sites": [["Ga", "2a", 0, 0, 0], ["V", "4i", 0.2604, 0, 0.3052], ["Te", "4i", 0.1192, 0, 0.4679], ["Te", "4i", 0.3499, 0, 0.9981]], "relaxed_in": "r²SCAN+rVV10", "before_relaxation": {"source": "a calculated one from the Alexandria database", "space_group": "C2/m", "cell": {"a": 16.013, "b": 3.554, "c": 6.434, "beta": 106.71}, "sites": [["Ga", "2a", 0, 0, 0], ["V", "4i", 0.2563, 0, 0.3231], ["Te", "4i", 0.1215, 0, 0.4828], ["Te", "4i", 0.3383, 0, 0.9902]]}}, "values": {"formation_energy_eV_per_atom": -0.429, "energy_above_hull_meV_per_atom": 105, "cohesive_energy_eV_per_atom": 3.7, "band_gap_eV": 0.0, "states_at_fermi_level_per_eV_per_atom": 0.34, "unenhanced_sommerfeld_coefficient_mJ_per_K2_per_mol_of_atoms": 0.8, "density_g_per_cm3": 6.31, "volume_Å3_per_atom": 25.66, "magnetic_order": "antiferromagnetic", "kind_of_order_is_decided_in_this_method": true, "net_moment_μB_per_formula_unit": 0.0, "formation_energy_with_spin_orbit_eV_per_atom": -0.425, "band_gap_with_spin_orbit_eV": 0.0, "states_at_fermi_level_with_spin_orbit_per_eV_per_atom": 0.35, "dimensions_of_bonding": 3, "is_polar": false, "nearest_neighbours_Å": {"V–Te": 2.69, "Ga–Te": 2.96}, "neighbours": {"Ga": "6 Te (4 at 2.96 and 2 at 2.97 Å) [GaTe₆ octahedron, angles 81 to 99°]", "V": "6 Te at 2.69 to 2.86 Å and 2 V at 3.35 Å [VTe₆ octahedron, angles 78 to 103°]", "Te1": "3 V (1 at 2.69 and 2 at 2.70 Å) and 1 Ga at 2.97 Å", "Te2": "3 V (1 at 2.82 and 2 at 2.86 Å) and 2 Ga at 2.96 Å"}, "shortest_distances_of_other_pairs_Å": {"Ga–V": 3.65, "Ga–Ga": 3.9}, "lowest_mixture_of_other_formulas": [{"formula": "VTe2", "space_group": "Pa-3", "share_of_atoms": 0.429, "formation_energy_eV_per_atom": -0.547, "structure_is_by_analogy": true}, {"formula": "GaTe", "space_group": "C2/m", "share_of_atoms": 0.286, "formation_energy_eV_per_atom": -0.416, "structure_is_from": "the Materials Project"}, {"formula": "VTe", "space_group": "P6_3/mmc", "share_of_atoms": 0.286, "formation_energy_eV_per_atom": -0.633, "structure_is_from": "the Materials Project"}], "energy_above_that_mixture_meV_per_atom": 105}, "notes_on_the_results": {"notes": ["Through its 6 Te, Ga shares faces with 2 V, edges with 2 Ga, and corners with 12 V. Through its 6 Te, V shares a face with 1 Ga, edges with 6 V, and corners with 6 Ga."], "on_the_method": {"known_error": "On compounds with a large volume per atom in our tests, it missed measured formation enthalpies by 0.06 eV per atom and volumes by 1.7% on average. Its competing phases and elements may have used any of our builds. Put on one zero, their energies agreed within 0.13 meV per atom in nine of ten, but about one magnetic run in fifty ended in another state."}}, "run_times": {"relaxation_and_ground_state": ["The learned potential PET-OMat, first guess at the structure, which DFT may not use (7 atoms): 8 s on 4 vCPUs (AMD EPYC).", "r²SCAN+rVV10 single point, 2 runs (7 atoms): 9 s (60 k-points, spin-polarised) and 19 s (240 k-points, light settings) on 4 vCPUs (AMD EPYC).", "r²SCAN+rVV10 single point, 22 runs (spin-polarised): from 6 s (7 atoms, 240 k-points, light settings) to 21 s (14 atoms, 256 k-points) on 16 vCPUs (AMD EPYC), summing to 4.4 min.", "r²SCAN+rVV10 relaxation, 4 runs (spin-polarised): from 22 s (14 atoms, 120 k-points, 8 steps) to 58 s (14 atoms, 5×5×5 k-mesh, 9 steps) on 16 vCPUs (AMD EPYC), summing to 2.2 min.", "r²SCAN+rVV10 single point with band energies (14 atoms, 256 k-points, bands at 211 k-points, spin-polarised): 57 s on 16 vCPUs (AMD EPYC).", "r²SCAN+rVV10 single point with density of states (14 atoms, 70 k-points, 560-point k-mesh for the density of states, spin-polarised): 33 s on 16 vCPUs (Intel Xeon).", "r²SCAN+rVV10+SOC single point with density of states (14 atoms, 70 k-points, 560-point k-mesh for the density of states): 2.2 min on 16 vCPUs (AMD EPYC).", "Together these used 2.8 vCPU-hours."]}}